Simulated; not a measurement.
{"subject": "Segregation of Mo in place of Si to the coherent interface of C54 TiSi2(001) with O-terminated α-quartz SiO2(0001)", "series": ["Guests in place of Si at the coherent interface of C54 TiSi2(001) with O-terminated α-quartz SiO2(0001), in which the guest changes", "Mo in place of Si at the interfaces of TiSi2 (C54), in which the other material or the faces that meet changes"], "method": "Plane-wave PAW r²SCAN, at a cutoff of 540 eV, with no spin–orbit coupling, zero-point energy or entropy. The periodic cell has 108 sites and one guest for every 0.59 nm² of the interface, 8.2 Å from its images. Its size is fixed, and its second interface, whose atoms are held, is 12.8 Å away across the TiSi2. The learned potential PET-MAD proposed forms at the interface from 64 starts. r²SCAN relaxed 8 of those forms, mostly the likeliest to be lowest. The perfect crystal, in a cell of 96 sites, was searched likewise. Throughout, the perfect crystal included, the guest replaces one Si atom. It may prefer another sort of site, which isn't compared here. A guest beside a vacancy wasn't tried, and a large one may lie lower there. Nor was it tried on the sites of the SiO2 or inside that, where it may lie lower. Relaxations ran to 0.015 eV/Å, looser than the program's default, on 6 k-points with a Gaussian smearing of 0.25 eV. Each energy is a single point on 41 k-points, at a smearing of 0.15 eV, with a search for lower electronic states, extrapolated to no smearing. In those the program solves a few k-points and interpolates to the rest, which isn't its default, and the search's trials take a coarser mesh. The other cells' meshes are about as dense. The other methods are such single points on r²SCAN's lowest structures, scaled to their own volume of TiSi2: PBEsol (510 eV, lengths × 0.996) and RPBE (510 eV, lengths × 1.0114). Neighbours are an element's atoms up to 1.25 times as far as its nearest. A Bader charge is left out where the program warned that the basins are ill-defined. A segregation energy is a form's energy less that of the guest's lowest form in the perfect crystal, so a negative one means that the interface binds it. Whether the guest would dissolve or precipitate isn't tested.", "known_errors": "In our tests on 6 cases at interfaces, twice the area moved the lowest segregation energy by 0.04 eV on average (8% of the mean size, and at most 0.11 eV), and the change in the work of separation by 0.07 eV on average (8% of the mean size, and at most 0.18 eV). Harder searches on other potentials found a form over 0.05 eV lower, in the bulk or at the interface, in none of 20 random cases, and on the faces in 4 of 20. None of those tests had a compound wire or SiO2. ", "lab_check": "Too few measurements could be compared to pass or fail our segregation energies at interfaces. Against the only one, a loosely measured enthalpy at Al's interface with Al₂O₃, r²SCAN bound the guest too weakly, by 57% of the measured size.", "clean_interface": {"method": "r²SCAN", "surface_cells_of_wire_and_partner": [1, 1], "angle_between_their_shortest_lattice_vectors_deg": 0.1, "wire_strain_percent": 0, "partner_principal_strains_percent": [-2.9, -3.4], "wire_thickness_A": 12.8, "partner_thickness_A": 11.4, "wire_atoms_in_a_full_layer": 9, "wire_atoms_added_at_the_interface": -6, "wires_outer_layers": [{"atoms": 3, "spacing_from_the_partners_first_layer_A": 0.36}, {"atoms": 9, "spacing_from_the_partners_first_layer_A": 2.23}], "pairs_across_the_interface": {"Si-O": {"shortest_A": 1.65, "within_2.12_A": {"pairs_per_nm2": 6.8, "mean_A": 1.7}}, "Si-Si": {"shortest_A": 2.88}, "Ti-O": {"shortest_A": 1.94, "within_2.71_A": {"pairs_per_nm2": 11.9, "mean_A": 2.22}}, "Ti-Si": {"shortest_A": 2.91, "within_3.25_A": {"pairs_per_nm2": 3.4, "mean_A": 3.07}}}, "work_of_separation_J_m2": 6.42, "parted_face": "The faces keep the interface's own arrangement or number of atoms, so they aren't both perfect.", "work_of_adhesion_against_a_perfect_face_J_m2": 6.09, "work_of_parting_one_layer_within_the_wire_J_m2": 3.26, "bonds_that_the_partners_bare_face_formed_A": {"O-O": [1.61, 1.61, 1.61]}, "found_by": "learned potentials' searches over translations and the number of the wire's formula units, with the lowest forms relaxed in r²SCAN. The orientation and termination were chosen, and the interface was kept sharp."}, "doubts": ["Some of these results are doubtful; see the notes after them."], "in_the_perfect_crystal": [{"form": "in place of Si", "r²SCAN": {"site_without_the_guest": {"neighbours": "5 Si at a mean 2.66 Å and 5 Ti at a mean 2.67 Å", "Voronoi_volume_A3": 13.9}, "guest_to_neighbours_A": {"Ti": [2.56, 2.57, 2.62, 2.86, 2.86], "Si": [2.61, 2.61, 2.67, 2.67, 2.79, 2.98, 2.98]}, "guest_Voronoi_volume_A3": 14.0, "largest_move_of_the_host_A": 0.13, "guest_Bader_charge_e": -0.16}}], "at_the_interface": [{"form": "in place of Si, 1.4 Å from the plane", "such_places_per_nm2": 1.7, "r²SCAN": {"site_without_the_guest": {"neighbours": "5 Si at a mean 2.64 Å and 5 Ti at a mean 2.64 Å", "Voronoi_volume_A3": 14.1}, "guest_off_that_site_A": 0.4, "guest_to_neighbours_A": {"Si": [2.4, 2.54, 2.56, 2.71, 2.76, 2.85], "Ti": [2.66, 2.71, 2.72, 2.74, 3.18]}, "guest_Voronoi_volume_A3": 14.4, "largest_move_of_the_host_A": 0.58, "segregation_energy_eV": -1.42}}, {"form": "in place of Si, 1.3 Å from the plane", "such_places_per_nm2": 1.7, "r²SCAN": {"site_without_the_guest": {"neighbours": "4 Si at a mean 2.55 Å and 4 Ti at a mean 2.76 Å", "Voronoi_volume_A3": 15.9}, "guest_off_that_site_A": 0.34, "guest_to_neighbours_A": {"Si": [2.42, 2.51, 2.52, 2.71, 2.71, 2.73], "Ti": [2.71, 2.73, 2.81, 3.13]}, "guest_Voronoi_volume_A3": 15.3, "largest_move_of_the_host_A": 0.46, "guest_Bader_charge_e": -0.06, "segregation_energy_eV": -1.41}}, {"form": "in place of Si, 1.4 Å from the plane", "such_places_per_nm2": 1.7, "r²SCAN": {"site_without_the_guest": {"neighbours": "4 Si at a mean 2.52 Å and 4 Ti at a mean 2.73 Å", "Voronoi_volume_A3": 15.5}, "guest_off_that_site_A": 0.57, "guest_to_neighbours_A": {"Si": [2.39, 2.41, 2.48, 2.59, 2.79, 2.94], "Ti": [2.59, 2.71, 2.83]}, "guest_Voronoi_volume_A3": 14.9, "largest_move_of_the_host_A": 0.53, "guest_Bader_charge_e": -0.14, "segregation_energy_eV": -1.22}}, {"form": "in place of Si, 1.4 Å from the plane", "such_places_per_nm2": 1.7, "r²SCAN": {"site_without_the_guest": {"neighbours": "4 Si at a mean 2.55 Å, 4 Ti at a mean 2.72 Å and 4 O at a mean 3.54 Å", "Voronoi_volume_A3": 15.7}, "guest_off_that_site_A": 0.55, "guest_to_neighbours_A": {"Si": [2.38, 2.47, 2.49, 2.62, 2.75, 2.88], "Ti": [2.62, 2.64, 2.88, 3.26]}, "guest_Voronoi_volume_A3": 15.0, "largest_move_of_the_host_A": 0.63, "segregation_energy_eV": -1.17}}, {"form": "off its site, 0.6 Å from the plane, towards the SiO2, with one Si site (the tightest) left empty 2.3 Å away", "such_places_per_nm2": 1.7, "r²SCAN": {"site_without_the_guest": {"neighbours": "2 O at a mean 1.71 Å", "Voronoi_volume_A3": 11.6}, "guest_off_that_site_A": 2.31, "guest_to_neighbours_A": {"O": [2.08, 2.14, 2.43, 2.43], "Si": [2.43, 2.46, 2.52, 2.9], "Ti": [2.8, 3.01]}, "guest_Voronoi_volume_A3": 11.6, "largest_move_of_the_host_A": 0.4, "guest_Bader_charge_e": 0.86, "segregation_energy_eV": -1.15}}, {"form": "in place of Si, 1.4 Å from the plane (the roomiest site)", "such_places_per_nm2": 1.7, "r²SCAN": {"site_without_the_guest": {"neighbours": "4 Si at a mean 2.64 Å and 4 Ti at a mean 2.71 Å", "Voronoi_volume_A3": 18.2}, "guest_to_neighbours_A": {"Ti": [2.53, 2.78, 2.87, 2.87], "Si": [2.55, 2.57, 2.62, 2.63, 2.9]}, "guest_Voronoi_volume_A3": 18.2, "largest_move_of_the_host_A": 0.21, "guest_Bader_charge_e": -0.13, "segregation_energy_eV": -0.67}}], "lowest_form": {"segregation_energy_eV": {"r²SCAN": -1.42, "PBEsol": -1.27, "RPBE": -1.3}, "agreement": "The methods agree on the sign. In r²SCAN, PBEsol and RPBE the interface binds the guest. They span 0.15 eV, or 11% of the largest."}, "cohesion": {"method": "The cell is parted between its two materials by 13 Å of vacuum, with a dipole correction, and relaxed. The change in the work of separation is the guest's energy on the faces less that in its lowest form at the interface (Rice and Wang's measure), so a positive one strengthens it and a negative one embrittles it. This is ideal brittle parting, with no plasticity, and it matters only as far as the guest gathers there. r²SCAN relaxed 4 of the potential's forms on the faces. The two materials stay joined at the cell's second interface.", "lab_check": "This sort missed its lab check, of the sign of a guest's effect on adhesion. With the guest in the lowest form that counted on either face, r²SCAN (in some cases r²SCAN+rVV10) had the right sign in 12 of 13 cases where it lowers a measured adhesion, and in 6 of 11 where it raises one (3 of 11 before we found values on oxides' faces unsound, and stopped counting them). With the guest kept on the wire's face those were 9 of 13 and 9 of 11. Most of the measurements are loose, and a bare face can be far more reactive than a real one.", "doubts": ["The bare oxygen-rich face is far more reactive than a real one, and the lowest way of pairing its oxygens wasn't searched for.", "Some of these results are doubtful; see the notes after them."], "with_the_guest_on_the_face_of_the_wire": {"form": "in place of Si, 1.9 Å beneath the outermost plane of the face of TiSi2", "r²SCAN": {"site_without_the_guest": {"neighbours": "4 Si at a mean 2.54 Å and 4 Ti at a mean 2.69 Å", "Voronoi_volume_A3": 16.4}, "guest_off_that_site_A": 0.85, "guest_to_neighbours_A": {"Si": [2.48, 2.51, 2.52, 2.58, 2.78], "Ti": [2.64, 2.67, 2.83]}, "guest_Voronoi_volume_A3": 16.2, "largest_move_of_the_host_A": 0.99, "guest_Bader_charge_e": 0.0, "change_in_work_function_eV": 0.03, "segregation_energy_eV": -1.5}, "at_this_coverage": {"r²SCAN": {"J_m2": -0.02, "percent_of_the_clean_work": -0.4}}}, "with_the_guest_on_the_face_of_the_other_material": "No value is given. That parting may be the easier one.", "notes_on_the_results": {"doubts": ["In r²SCAN, on the faces, the cell without the guest is magnetic, which may be an artefact.", "The clean TiSi2 parts more easily within itself, so this isn't where the joint would break, and its own atoms may also gain by staying on the other face.", "So its faces are metastable, and the value of a guest that disturbs them is unsure by up to about 1.6 eV."]}}, "structure": {"about": "The lowest form at the interface, relaxed in r²SCAN, in Å, from the guest outwards. The interface is normal to z.", "cell": [[7.115, 4.132, 0.0], [-7.158, 4.132, 0.0], [-1.769, 0.437, 24.259]], "atoms": "Mo 0.00 0.00 0.00; Si 0.86 1.20 1.90; Si 0.20 -2.53 0.03; Si 1.39 -0.10 -2.14; Ti -2.41 -1.12 0.23; Ti -1.03 1.23 -2.18; Si -1.03 -1.47 -2.03; Ti 2.59 -0.83 0.07; Ti -0.37 -1.61 2.19; Si -2.09 1.80 0.05; Si 2.21 1.79 -0.10; Ti 0.10 3.18 0.08; O -2.29 -1.28 2.32; O 0.22 2.73 2.31; Si 1.32 2.64 -2.16; O 2.75 -1.28 2.27; O 1.96 1.03 3.14; Ti 1.40 -2.90 -2.12; Si -3.48 -0.18 -2.02; O -0.72 -0.34 4.09; Si -3.59 1.43 1.75; Si -2.33 -0.38 3.67; Si -1.10 -0.20 -4.24; Ti 3.77 1.22 -2.07; O -0.21 -3.11 3.24; O -2.95 1.04 3.24; Si 2.64 -0.35 3.63; Si 3.78 -1.56 -2.05; Ti 1.29 1.23 -4.27; Si 1.35 -1.48 -4.23; Si -4.76 0.32 0.13; Si 5.06 0.32 -0.06; O 1.66 -1.06 4.71; Si -1.05 2.61 -4.29; Si 0.23 3.70 3.65; Ti -1.05 -2.89 -4.22; Si 0.21 -0.81 5.39; Ti -3.46 1.21 -4.22; Si 3.67 -0.17 -4.21; Si -3.40 -1.51 -4.22; O -0.72 3.03 4.79; O -3.03 -1.03 4.95; O 4.08 -0.14 4.29; O -0.33 -2.18 6.01; Ti 0.11 -0.87 -6.37; Si 6.12 -0.20 -2.16; O 0.19 0.28 6.57; Si 0.06 1.87 -6.40; O 2.07 1.90 6.07; Si -2.25 0.51 -6.36; Si 2.53 0.51 -6.37; O -2.76 1.94 5.99; O -5.40 -0.33 4.26; Si -2.31 -2.26 -6.37; Si -4.53 -0.83 5.52; Si 2.46 -2.26 -6.37; Si -5.85 -0.15 -4.26; Si 0.15 -3.62 -6.37; Si 5.00 -0.80 5.45; Si 1.13 1.39 7.28; Si -1.18 -2.72 7.29; Ti -4.65 -0.88 -6.36; Ti 4.86 -0.87 -6.37; O -4.56 0.24 6.72; Si -3.60 1.41 7.28; O 0.21 2.56 7.89; O -2.13 -1.58 7.91; O 5.05 0.21 6.70; O 2.63 -1.57 7.89; Si 0.07 0.51 -8.51; O 2.08 0.87 8.46; Si 0.09 -2.30 -8.47; O -2.57 0.91 8.41; Ti -2.29 -0.88 -8.55; Ti 2.46 -0.88 -8.55; Si -2.31 1.83 -8.47; Si 2.45 1.83 -8.47; O -0.16 -3.20 8.43; Ti 0.06 3.26 -8.55; Si -2.04 -0.46 9.08; Si 2.70 -0.48 9.09; O -0.52 -0.29 9.58; Si -4.69 0.52 -8.50; Si 4.83 0.52 -8.50; Si 0.31 3.67 9.07; O 4.21 -0.27 9.59; O 1.85 -0.94 10.37; Si -0.92 -1.64 -10.50; Si 1.20 -0.12 -10.70; O -2.92 -0.87 10.36; O -0.57 3.25 10.35; Si 1.44 2.48 -10.50; Si 0.33 -0.77 10.88; O -5.29 -0.28 9.59; Ti -1.12 1.06 -10.91; Si -3.57 -0.13 -10.68; Si 3.84 -1.64 -10.49; Ti 1.28 -3.07 -10.90; Ti 3.64 1.07 -10.91; Si -2.08 3.38 10.88; O -0.14 -2.13 11.57; Si -4.43 -0.74 10.89; O 2.22 2.02 11.57; O -2.54 2.01 11.57; O 0.23 0.38 12.05; Si 5.94 -0.12 -10.69; O -4.55 0.40 12.07; O 4.96 0.39 12.06"}, "notes_on_the_results": {"doubts": ["In r²SCAN, at the interface, the final single point has forces of up to 0.33 eV/Å, so the form may lie somewhat lower."]}, "run_times": ["relaxations with the learned potential PET-MAD, which propose the guest's sites, 3 runs (96 to 108 atoms): 123 to 337 s each on 16 vCPUs (AMD EPYC, Intel Xeon).", "r²SCAN relaxation, 24 runs (96 to 108 atoms): 93 to 1,502 s each on 8 vCPUs (AMD EPYC, AMD EPYC 9755, Intel Xeon).", "r²SCAN single point, with a search for lower electronic states, in the DFT code, 8 runs (96 to 108 atoms): 337 to 792 s each on 8 vCPUs (AMD EPYC, AMD EPYC 9755).", "PBEsol stresses of the perfect crystal, for its lattice, in the DFT code (6 atoms): 76 s on 16 vCPUs (AMD EPYC).", "PBEsol single point, with a search for lower electronic states, in the DFT code, 3 runs (96 to 108 atoms): 206 to 414 s each on 8 vCPUs (AMD EPYC, AMD EPYC 9755, Intel Xeon).", "RPBE stresses of the perfect crystal, for its lattice, in the DFT code (6 atoms): 59 s on 16 vCPUs (AMD EPYC).", "RPBE single point, with a search for lower electronic states, in the DFT code, 3 runs (96 to 108 atoms): 172 to 292 s each on 8 vCPUs (AMD EPYC, AMD EPYC 9755).", "r²SCAN single point, with a search for lower electronic states, in the DFT code, in which at least one calculation stopped for want of memory (108 atoms): 675 s on 8 vCPUs (AMD EPYC 9755).", "r²SCAN single point, with a search for lower electronic states, in the DFT code (108 atoms): 567 s on 16 vCPUs (AMD EPYC).", "PBEsol single point, with a search for lower electronic states, in the DFT code (108 atoms): 217 s on 16 vCPUs (Intel Xeon 6975P-C).", "RPBE single point, with a search for lower electronic states, in the DFT code (108 atoms): 321 s on 16 vCPUs (AMD EPYC 9755).", "r²SCAN relaxation, in which at least one calculation stopped for want of memory: 1,249 s on 8 vCPUs (AMD EPYC 9755).", "r²SCAN relaxation (108 atoms): 30 s on one H100.", "r²SCAN single point, with a search for lower electronic states, in the DFT code (108 atoms): 41 s on one H200.", "r²SCAN single point, with a search for lower electronic states, in the DFT code, 3 runs (108 atoms): 33 to 37 s each on one H100.", "PBEsol single point, with a search for lower electronic states, in the DFT code, 3 runs (108 atoms): 23 to 27 s each on one H100.", "PBEsol single point, with a search for lower electronic states, in the DFT code (108 atoms): 22 s on one H200.", "RPBE single point, with a search for lower electronic states, in the DFT code, 3 runs (108 atoms): 33 to 49 s each on one H100.", "RPBE single point, with a search for lower electronic states, in the DFT code (108 atoms): 28 s on one H200."]}